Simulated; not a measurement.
{"formula": "Zr(PO4)F", "space_group": "C2/c", "property": "electric field gradients and quadrupole couplings", "method": {"name": "r²SCAN", "program": "dft", "known_error": "In our tests on 74 crystals, 83 quadrupole couplings of various elements lay typically 10% from the measured ones, and within 25% four times in five, though small ones can be far off."}, "notes": ["The gradients are for atoms at rest. Vzz is the tensor's principal value of largest size. A coupling is the size of eQVzz/h, for the isotope's tabulated quadrupole moment Q (Stone, IAEA, INDC(NDS)-0833, 2021). A site's number counts its element's sites in the structure's order.", "The remaining notes are on the crystal's structure and ground state.", "The gap in r²SCAN is typically 20 to 30% too narrow, by our tests."], "caution": "Some of these results are doubtful; see the notes after them.", "values": {"sites": {"Zr": {"Vzz_1e21_V_per_m2": 14.1, "asymmetry": 0.21, "isotope": "91Zr", "quadrupole_coupling_size_MHz": 60.2, "highest_NQR_line_MHz": 17.9}, "P": {"Vzz_1e21_V_per_m2": -1.0, "asymmetry": 0.8}, "O1": {"Vzz_1e21_V_per_m2": 9.01, "asymmetry": 0.09, "Vzz_axis": "towards a neighbouring P", "isotope": "17O", "quadrupole_coupling_size_MHz": 5.58, "highest_NQR_line_MHz": 1.67}, "O2": {"Vzz_1e21_V_per_m2": 9.0, "asymmetry": 0.11, "Vzz_axis": "towards a neighbouring P", "isotope": "17O", "quadrupole_coupling_size_MHz": 5.57, "highest_NQR_line_MHz": 1.67}, "F": {"Vzz_1e21_V_per_m2": 6.77, "asymmetry": 0.21}}}, "structure": {"cell": {"a": 7.717, "b": 7.373, "c": 7.715, "beta": 117.81}, "sites": [["Zr", "4c", 0.25, 0.25, 0], ["P", "4e", 0, 0.1303, 0.25], ["O", "8f", 0.0978, 0.2494, 0.1585], ["O", "8f", 0.1553, 0.0084, 0.408], ["F", "4e", 0, 0.6632, 0.25]], "relaxed_in": "r²SCAN", "starting_structure": "a guess, made by putting other elements into another crystal's structure, and relaxing or resizing it with learned potentials"}, "ground_state": {"method": "r²SCAN", "program": "dft", "energy_above_hull_meV_per_atom": 7, "magnetic_order": "none"}, "notes_on_the_results": {"notes": ["By Löwdin's projections, O1's p orbital along the axis of Vzz holds 1.55 electrons, and the two across it 1.77 each on average; O2's p orbital along the axis of Vzz holds 1.55 electrons, and the two across it 1.77 each on average. These counts move charge from anions to cations, so they compare only between sites with like neighbours, and to about 0.03 electron. In our tests such counts followed large changes of a gradient, but not always those of about 10%.", "Where the asymmetry is near 1, Vzz's sign and axis say little."]}, "run_times": {"this_property": ["r²SCAN single point with electric field gradients (14 atoms, 243 k-points): 5 s on 16 vCPUs (AMD EPYC).", "r²SCAN single point (14 atoms, 243 k-points): 9 s on 16 vCPUs (AMD EPYC).", "Together these used 3.7 vCPU-minutes."]}}